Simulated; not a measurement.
{"formula": "Na5AuP2", "space_group": "P6_3/mmc", "property": "band gap", "method": {"name": "HSE06, without phonons or spin–orbit coupling, but for the values that name the coupling", "program": "dft", "known_error": "In our tests on 150 semiconductors to which it gave 1 to 4 eV, HSE06 missed the measured gap by 0.3 eV on average, and was up to about 1 eV too narrow in ionic ones."}, "notes": ["The change that spin–orbit coupling makes to the gap is from HSE06 made self-consistent with it.", "In our tests on 16 gaps under 4 eV, HSE06 with the coupling was 0.2 eV narrower than measured on average, and it can be 1 eV narrower in an ionic crystal."], "structure": {"cell": {"a": 4.98, "c": 17.349}, "sites": [["Na", "2c", "1/3", "2/3", 0.25], ["Na", "4e", 0, 0, 0.1374], ["Na", "4f", "1/3", "2/3", 0.051], ["Au", "2d", "1/3", "2/3", 0.75], ["P", "4f", "1/3", "2/3", 0.6139]], "relaxed_in": "r²SCAN", "starting_structure": "a calculated one, made by putting other elements into a structure from the Materials Project or the Crystallography Open Database and relaxing it with the learned potential PET-OMat"}, "values": {"band_gap_eV": 1.0, "gap_type": "indirect", "valence_top_at": "Γ", "conduction_bottom_at": "M", "least_direct_gap_eV": 1.22, "least_direct_gap_at": "M", "band_gap_with_spin_orbit_eV": 0.94, "least_direct_gap_with_spin_orbit_eV": 1.2}, "ground_state": {"method": "r²SCAN", "program": "dft", "energy_above_hull_meV_per_atom": 0, "band_gap_eV": 0.72, "band_gap_with_spin_orbit_eV": 0.63, "magnetic_order": "none"}, "run_times": {"this_property": ["HSE06 single point, 2 runs (16 atoms): 8 s (16 k-points) and 35 s (72 k-points) on 16 vCPUs.", "HSE06+SOC single point (16 atoms, 16 k-points): 53 s on 16 vCPUs (Intel Xeon).", "Together these used 26 vCPU-minutes."]}}